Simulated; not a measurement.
{"formula": "C2H5ClN4", "space_group": "P2_1/c", "property": "band gap", "method": {"name": "HSE06, without phonons or spin–orbit coupling, but for the values that name the coupling", "program": "dft", "known_error": "In our tests on crystals of molecules or rare-gas atoms, HSE06's gap was 2 to 4.6 eV narrower than our G₀W₀'s and 3.8 narrower than one measured band gap, though 0.3 above one edge of absorption."}, "notes": ["HSE06's band edges were sought on its k-mesh, at points where the ground state's bands lie at or near their edges, and where its own levels pointed to a narrower gap. So a place that symmetry doesn't fix is usually taken from those bands, and is only rough.", "Coordinates of k are in the reciprocal axes of the conventional cell."], "values": {"band_gap_eV": 5.57, "gap_type": "indirect, but nearly direct", "valence_top_at": "near k = (0.25, 0, 0.42)", "conduction_bottom_at": "Γ", "least_direct_gap_eV": 5.58, "least_direct_gap_at": "zone-boundary point k = (0.5, 0, 0)", "band_gap_with_spin_orbit_eV": 5.57}, "structure": {"cell": {"a": 7.156, "b": 8.112, "c": 8.963, "beta": 102.19}, "sites": [["C", "4e", 0.0728, 0.2279, 0.0904], ["C", "4e", 0.1599, 0.6111, 0.8784], ["H", "4e", 0.1515, 0.1219, 0.0623], ["H", "4e", 0.2792, 0.0925, 0.6903], ["H", "4e", 0.3032, 0.5674, 0.8804], ["H", "4e", 0.3261, 0.6699, 0.6003], ["H", "4e", 0.3316, 0.5945, 0.4306], ["N", "4e", 0.0025, 0.5314, 0.8204], ["N", "4e", 0.1177, 0.7405, 0.4355], ["N", "4e", 0.1398, 0.1346, 0.6594], ["N", "4e", 0.2427, 0.6172, 0.5049], ["Cl", "4e", 0.4779, 0.6076, 0.2361]], "relaxed_in": "r²SCAN+rVV10", "starting_structure": "a measured one from the Crystallography Open Database"}, "ground_state": {"method": "r²SCAN+rVV10", "program": "dft", "energy_above_hull_meV_per_atom": 291, "band_gap_eV": 4.48, "magnetic_order": "none"}, "notes_on_the_results": {"notes": ["Spin–orbit coupling doesn't change the gap in r²SCAN on this structure, and so is taken not to change HSE06's.", "The remaining notes are on the crystal's structure and ground state.", "Another structure of this formula, a measured one (COD 4504589) in space group P2_1/c too, made of separate Cl and C₂H₅N₄ groups whose atoms are bonded differently, lies 9 meV per atom below the crystal."]}, "run_times": {"this_property": ["HSE06 single point with band energies (48 atoms, 12 k-points, bands at 9 k-points): 69 s on 16 vCPUs (Intel Xeon).", "r²SCAN single point, 2 runs (48 atoms): 10 s (24 k-points) and 28 s (72 k-points) on 16 vCPUs (Intel Xeon).", "r²SCAN single point with band energies, 3 runs (48 atoms, 24 k-points): from 7 s (bands at 40 k-points) to 23 s (bands at 74 k-points) on 16 vCPUs, summing to 38 s.", "r²SCAN+SOC single point with band energies (48 atoms, 24 k-points, with a search for the band edges over many further k-points): 17 s on 16 vCPUs (Intel Xeon).", "Together these used 43 vCPU-minutes.", "Of these, the runs added for a study of the band edges with spin–orbit coupling (methods run: r²SCAN, r²SCAN+SOC) used 25 vCPU-minutes.", "A calculation may also rest on runs that weren't added for it."]}}